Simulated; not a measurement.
{"formula": "FePt2Cu2", "space_group": "C2/m", "property": "orbital make-up of the electronic states", "method": {"name": "r²SCAN, with Löwdin's projections of the states", "program": "our DFT code", "known_error": "In our tests on 61 crystals, our DFT code and VASP agreed within 0.05 eV on a centre and 1 point on a share nine times in ten, but another choice of orbitals often changes a share by 10 to 60% of itself, and typically moves a centre by 0.1 eV, or by 0.3 for an early metal's d and 0.7 for a metal's p."}, "notes": ["Our DFT code projects the states on free atoms' orbitals, made orthogonal by Löwdin's method, and our own script averages over energy, so counts and shares are approximate.", "A shell's centre is the mean energy of the middle 80% of its filled states, over all its element's atoms, and its marks are the means around their 10% and 90% points. Its count includes its share of the bonds, so a formally empty shell has one too.", "Energies are from the Fermi level, and states are counted down to −12 eV. A shell may have gaps between its marks, so its centre is a mean and needn't be a level. Weight in a distant band can pull a mark far out, and the centre too.", "Densities of states are of both spins, and are converged to about 5%, except beside narrow peaks and in dips. Those at the Fermi level are averaged over about 0.1 eV, so beside a steep edge they take in its tail.", "The rest of the states lies in shells that aren't named, such as most elements' outer s, or in no orbital, as between the atoms. Most metals' empty p shells aren't projected on, so their neighbours' counts and shares take in part of that weight.", "These states are calculated without spin–orbit coupling, which would split Pt 5d.", "The remaining notes are on the crystal's structure and ground state.", "r²SCAN puts the magnetic metals Cr, Fe and Co too low in energy beside many of their compounds, so one that has been made can seem unstable, most of all where that element is among its competing phases.", "r²SCAN can give a metal moments that are too large, or that the real one lacks, and can choose the wrong order."], "structure": {"cell": {"a": 8.207, "b": 3.799, "c": 5.77, "beta": 132.18}, "sites": [["Fe", "2a", 0, 0, 0], ["Pt", "4i", 0.407, 0, 0.197], ["Cu", "4i", 0.1942, 0, 0.589]], "relaxed_in": "r²SCAN", "starting_structure": "a calculated one from the Alexandria database"}, "values": {"filled_shells": {"Fe 3d": {"electrons_per_atom": 6.5, "centre_eV": -3.78, "lower_mark_eV": -5.7, "upper_mark_eV": -1.1}, "Pt 5d": {"electrons_per_atom": 9.1, "centre_eV": -3.55, "lower_mark_eV": -5.8, "upper_mark_eV": -1.0}, "Cu 3d": {"electrons_per_atom": 9.7, "centre_eV": -2.76, "lower_mark_eV": -4.6, "upper_mark_eV": -1.4}}, "states_at_the_fermi_level_per_eV_per_atom": 0.4, "mean_states_per_eV_per_atom_in_ranges_from_the_fermi_level": {"−1.5 to 0 eV": 0.92, "−0.3 to 0 eV": 0.45, "0 to 0.3 eV": 0.38, "0 to 1.5 eV": 0.64}, "shares_at_the_fermi_level_percent": {"Pt 5d": 34, "Fe 3d": 24, "Cu 3d": 13, "the rest": 30}, "states_at_the_fermi_level_per_eV_per_atom_of_its_element": {"Fe 3d": 0.49, "Pt 5d": 0.34, "Cu 3d": 0.13}}, "ground_state": {"method": "r²SCAN", "program": "our DFT code", "energy_above_hull_meV_per_atom": 70, "magnetic_order": "ferromagnetic"}, "notes_on_the_results": {"notes": ["Within 1.5 eV of the Fermi level the density of states, per eV and atom and averaged over about 0.1 eV, is highest (1.45) at −1.15 eV. Within 1.5 eV of the Fermi level it is lowest (0.35) at +0.35 eV."]}, "run_times": {"this_property": ["Our DFT code, r²SCAN single point with density of states (5 atoms, 11×11×11 k-mesh, 20×20×20 k-mesh for the density of states, spin-polarised): 42 s on 16 vCPUs (AMD EPYC)."]}}